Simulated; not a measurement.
{"material": "amorphous SiO₂/largely crystalline HfO₂ with an oxide layer of 50% Ra and 50% Zr", "family": "dipole layers between amorphous silica and largely crystalline hafnia", "design": {"dopant": "Zr", "codopant": "Ra", "share": 50}, "added_cations_1e14_per_cm2": {"Ra": 3.63, "Zr": 3.63}, "method": "Learned potentials made this structure. NEP89 quenched the two films, and PET-MAD relaxed them, and then, with every mass set to 25 u, melted the middle of the stack at 5000 K, held it at 3200 K for 4.5 ps, cooled it to 1400 K in 9 ps and then to 100 K, and relaxed it. r²SCAN at 500 eV (PAW, Γ point, dipole correction) then relaxed it for up to 12 steps, towards 0.12 eV/Å. Atoms tagged 0 stayed where the potentials put them, and those tagged 2 moved as one body. The undoped stacks' and crystalline oxides' values were calculated beforehand in the DFT code, with the same PAW files. A threshold shift is the vacuum step of a blank, which is the same stack with a layer of HfO₂, less this stack's.", "check_against_measurements": "This method missed its check: for six elements, differences between mean shifts were 0.32 V off, where 0.25 was allowed and predicting no change gives 0.44. That supports a large change's direction, and not its size. The other quantities are unchecked. No measured shift was compared for Ra. No measured shift was compared for Zr.", "limits": "There is no silicon channel, gate metal or fixed charge, and the layer was put at the interface by hand. The potentials have no explicit long-range electrostatics. PET-MAD's energies favour large dipoles more than r²SCAN's do, so it probably exaggerates differences between layers. The slab's free faces can set its gap. The melt's height is fixed by an assumed volume for each oxide, which the added thickness mostly repeats.", "note": "This is one small glass. Its step scatters from glass to glass by 0.6 to 1.2 V, depending on the layer, so only the mean of many is a prediction. A state's shares are as the DFT code divides it among the atoms, and another division would give other shares.", "zero_of_the_shifts": "The blank only adds HfO₂ to HfO₂, which should shift nothing, yet its vacuum step lies 0.26 ± 0.05 V from that of the stack with no layer, for an unknown cause. So the zero of these shifts is unsure by about that much, and those from the blank were mostly more negative than the measured ones.", "threshold_shift_of_all_cells_V": {"mean": -0.737, "standard_error": 0.071, "cells": 128, "mean_from_the_stack_with_no_layer": -0.472}, "r2SCAN": {"vacuum_step_hafnia_less_silica_eV": -1.438, "slab_gap_eV": 4.068, "highest_filled_state_shares": {"O": 0.94, "Si": 0.04, "Hf": 0.0, "Zr": 0.01, "Ra": 0.01}, "lowest_empty_state_shares": {"O": 0.4, "Si": 0.0, "Hf": 0.6, "Zr": 0.0, "Ra": 0.0}, "threshold_shift_V": -0.112, "largest_force_left_eV_per_angstrom": 0.193, "dopants": {"Ra": {"effective_coordination_number": 5.35, "oxygen_bond_angstrom": 2.772, "share_of_its_oxygens_on_Si": 0.37, "share_of_its_oxygens_on_Hf": 0.58}, "Zr": {"effective_coordination_number": 4.25, "oxygen_bond_angstrom": 2.005, "share_of_its_oxygens_on_Si": 0.5, "share_of_its_oxygens_on_Hf": 0.29}}, "Si_O_Si_bridges": 43, "oxygens_on_one_Si": 10, "O_O_bonds": 0}, "structure_from_the_learned_potentials": {"cell_angstrom": [10.5, 10.5, 30.0], "elements": "O O Si O O O O O O O Si O O O Si Si O O Si Si O O Si Si O O Si O Si Si O Si Si Si Si Si O Si Si O Si O Si O O O O O Si O O O O O O Si O O O O O O O Si O O Si O O O O O Hf O O Hf O O O O O Hf Hf Hf O Hf O O O O Hf O O O Hf O O Hf Hf O O O O O O O Hf O O O Hf Hf Hf O O O O O O O O Hf O O O Hf Hf Hf O Hf O Hf O O Hf O O O O Hf Hf Hf O O Zr O O Zr O O O Ra O O O Zr Zr Ra O Ra O O O Ra", "tags": "01011101001011010000100101111100011100000000010100001111011111011111100021121221221111222221221111221121121221112112212122112112122221121122122111111111111111111111", "positions_angstrom": [[8.918, 8.432, 8.528], [1.683, 5.768, 11.831], [9.775, 1.052, 7.294], [5.071, 1.231, 11.359], [1.063, 10.113, 10.419], [7.466, 1.966, 10.97], [4.837, 8.443, 8.126], [1.528, 4.995, 14.63], [6.283, 1.078, 8.742], [0.777, 1.049, 6.707], [4.418, 0.363, 12.571], [5.702, 6.305, 5.698], [10.404, 1.559, 11.571], [4.949, 6.841, 10.146], [7.134, 6.383, 6.57], [10.157, 1.544, 13.179], [3.78, 4.45, 5.443], [2.109, 9.531, 5.582], [1.842, 8.138, 6.424], [5.511, 2.351, 8.096], [5.574, 10.225, 16.051], [2.535, 3.349, 7.396], [4.111, 5.93, 6.093], [8.154, 4.887, 10.379], [6.579, 3.515, 7.873], [2.521, 8.173, 11.55], [0.5, 1.101, 10.119], [4.317, 5.243, 12.0], [1.144, 7.295, 11.663], [9.278, 7.84, 10.028], [4.159, 5.885, 7.717], [8.142, 3.76, 7.596], [2.794, 3.078, 8.966], [7.778, 2.911, 12.247], [2.838, 4.714, 11.507], [1.859, 3.557, 14.022], [8.94, 2.442, 6.995], [2.239, 0.499, 6.28], [9.228, 8.556, 6.937], [8.087, 7.658, 6.168], [5.133, 6.892, 8.56], [8.111, 5.044, 6.57], [3.501, 2.99, 6.132], [4.367, 2.756, 9.165], [4.866, 2.257, 6.622], [8.743, 4.139, 11.722], [2.849, 6.98, 5.774], [6.538, 4.844, 10.565], [3.508, 9.333, 8.455], [3.264, 0.193, 7.561], [6.653, 6.576, 8.112], [2.259, 8.384, 7.992], [8.766, 8.633, 11.33], [2.698, 3.5, 12.6], [0.47, 2.765, 13.853], [2.467, 9.713, 11.087], [0.204, 7.961, 6.48], [2.657, 4.367, 9.958], [6.67, 9.883, 10.581], [6.42, 6.868, 12.382], [2.808, 0.237, 12.289], [8.561, 1.992, 13.391], [8.663, 4.085, 9.106], [6.353, 0.918, 10.381], [3.614, 9.827, 9.963], [8.576, 6.397, 10.251], [5.625, 5.947, 11.317], [1.735, 2.023, 9.599], [6.548, 3.599, 12.983], [9.102, 10.183, 6.685], [2.8, 1.732, 5.349], [9.939, 0.973, 8.914], [10.255, 7.957, 24.224], [5.099, 10.364, 20.982], [2.593, 9.861, 15.434], [6.754, 2.709, 24.226], [1.471, 4.998, 21.045], [1.507, 4.003, 24.598], [3.254, 1.234, 22.837], [4.623, 7.392, 17.339], [10.253, 9.209, 22.64], [3.254, 2.708, 24.224], [5.086, 1.099, 19.272], [10.324, 8.922, 20.626], [7.522, 9.897, 13.836], [0.64, 10.034, 15.81], [8.505, 1.564, 24.651], [3.254, 6.485, 22.839], [6.756, 6.484, 22.838], [8.503, 9.252, 24.598], [8.505, 5.372, 23.126], [8.376, 10.387, 20.838], [10.255, 6.487, 22.835], [1.503, 1.562, 24.649], [1.331, 0.919, 19.123], [4.778, 2.686, 20.417], [10.223, 9.964, 18.887], [10.375, 3.894, 20.342], [3.255, 7.958, 24.226], [5.004, 1.562, 24.65], [1.415, 10.452, 21.009], [9.972, 2.011, 19.528], [10.254, 1.235, 22.838], [3.444, 5.22, 18.941], [6.594, 10.112, 18.766], [5.005, 6.812, 24.65], [5.107, 6.329, 19.05], [6.754, 9.208, 22.642], [10.254, 3.959, 22.644], [6.78, 7.63, 18.862], [6.817, 8.899, 20.511], [8.498, 0.771, 18.895], [6.756, 7.957, 24.225], [1.532, 7.962, 20.233], [8.662, 7.854, 20.545], [5.0, 4.003, 24.599], [8.501, 4.004, 24.6], [4.53, 5.057, 15.079], [6.755, 1.235, 22.838], [1.94, 2.746, 19.708], [8.507, 6.812, 24.651], [5.004, 0.122, 23.125], [1.286, 0.982, 17.121], [7.042, 2.112, 19.378], [3.254, 3.958, 22.64], [3.243, 4.071, 20.552], [6.664, 3.852, 20.428], [1.503, 0.122, 23.123], [5.061, 5.182, 21.002], [5.004, 5.372, 23.126], [5.004, 9.252, 24.599], [8.503, 0.123, 23.125], [6.754, 3.957, 22.642], [7.47, 7.644, 16.106], [3.181, 9.032, 20.58], [1.502, 9.253, 24.596], [6.182, 2.446, 15.537], [8.527, 4.603, 20.869], [3.255, 9.207, 22.641], [10.255, 2.708, 24.226], [6.18, 8.564, 17.134], [1.504, 5.373, 23.126], [1.503, 6.812, 24.65], [4.816, 7.864, 20.409], [3.8, 0.905, 15.864], [0.507, 7.719, 13.045], [3.222, 10.421, 19.127], [7.216, 0.77, 15.259], [4.21, 1.761, 17.591], [0.354, 7.474, 10.259], [0.094, 8.225, 16.122], [9.287, 6.589, 14.242], [6.512, 4.953, 18.829], [8.454, 0.562, 16.818], [4.661, 1.21, 13.926], [6.962, 8.88, 12.239], [5.025, 3.463, 14.256], [1.994, 4.266, 17.127], [10.402, 0.255, 14.099], [9.152, 6.84, 18.056], [10.412, 4.728, 18.622], [2.894, 2.693, 15.019], [4.974, 9.364, 12.759], [3.469, 7.349, 14.435]]}, "structure_after_r2SCAN": {"cell_angstrom": [10.5, 10.5, 30.0], "elements": "O O Si O O O O O O O Si O O O Si Si O O Si Si O O Si Si O O Si O Si Si O Si Si Si Si Si O Si Si O Si O Si O O O O O Si O O O O O O Si O O O O O O O Si O O Si O O O O O Hf O O Hf O O O O O Hf Hf Hf O Hf O O O O Hf O O O Hf O O Hf Hf O O O O O O O Hf O O O Hf Hf Hf O O O O O O O O Hf O O O Hf Hf Hf O Hf O Hf O O Hf O O O O Hf Hf Hf O O Zr O O Zr O O O Ra O O O Zr Zr Ra O Ra O O O Ra", "tags": "01011101001011010000100101111100011100000000010100001111011111011111100021121221221111222221221111221121121221112112212122112112122221121122122111111111111111111111", "positions_angstrom": [[8.918, 8.432, 8.528], [1.696, 5.761, 11.856], [9.775, 1.052, 7.294], [5.101, 1.204, 11.343], [1.036, 10.103, 10.422], [7.494, 1.942, 10.935], [4.837, 8.443, 8.126], [1.519, 4.715, 14.682], [6.283, 1.078, 8.742], [0.777, 1.049, 6.707], [4.458, 0.278, 12.509], [5.702, 6.305, 5.698], [10.412, 1.576, 11.545], [4.94, 6.82, 10.145], [7.134, 6.383, 6.57], [10.103, 1.403, 13.138], [3.78, 4.45, 5.443], [2.109, 9.531, 5.582], [1.842, 8.138, 6.424], [5.511, 2.351, 8.096], [5.236, 9.874, 16.027], [2.535, 3.349, 7.396], [4.111, 5.93, 6.093], [8.104, 4.879, 10.368], [6.579, 3.515, 7.873], [2.291, 8.22, 11.787], [0.507, 1.096, 10.11], [4.27, 5.182, 11.975], [0.988, 7.223, 11.742], [9.255, 7.818, 10.022], [4.159, 5.885, 7.717], [8.142, 3.76, 7.596], [2.794, 3.078, 8.966], [7.76, 2.87, 12.236], [2.793, 4.676, 11.488], [1.885, 3.345, 13.97], [8.94, 2.442, 6.995], [2.239, 0.499, 6.28], [9.228, 8.556, 6.937], [8.087, 7.658, 6.168], [5.133, 6.892, 8.56], [8.111, 5.044, 6.57], [3.501, 2.99, 6.132], [4.367, 2.756, 9.165], [4.866, 2.257, 6.622], [8.675, 4.158, 11.734], [2.849, 6.98, 5.774], [6.487, 4.783, 10.524], [3.508, 9.333, 8.455], [3.264, 0.193, 7.561], [6.653, 6.576, 8.112], [2.259, 8.384, 7.992], [8.761, 8.638, 11.301], [2.588, 3.407, 12.498], [0.555, 2.435, 13.95], [2.404, 9.681, 11.148], [0.204, 7.961, 6.48], [2.618, 4.375, 9.925], [6.685, 9.852, 10.517], [6.434, 6.765, 12.343], [2.834, 0.267, 12.28], [8.58, 1.99, 13.349], [8.663, 4.085, 9.106], [6.383, 0.89, 10.366], [3.544, 9.697, 10.003], [8.492, 6.398, 10.214], [5.578, 5.874, 11.306], [1.753, 1.998, 9.58], [6.492, 3.477, 12.981], [9.102, 10.183, 6.685], [2.8, 1.732, 5.349], [9.939, 0.973, 8.914], [9.618, 7.409, 24.208], [4.457, 9.847, 20.972], [2.27, 9.658, 15.371], [6.118, 2.162, 24.21], [0.845, 4.506, 21.038], [0.871, 3.455, 24.582], [2.618, 0.686, 22.82], [4.113, 6.995, 17.232], [9.617, 8.661, 22.624], [2.618, 2.16, 24.208], [4.485, 0.61, 19.288], [9.708, 8.402, 20.624], [7.425, 9.758, 13.795], [0.293, 9.731, 15.677], [7.868, 1.016, 24.634], [2.618, 5.937, 22.822], [6.119, 5.936, 22.822], [7.867, 8.705, 24.582], [7.869, 4.824, 23.109], [7.748, 9.856, 20.868], [9.619, 5.939, 22.818], [0.867, 1.014, 24.632], [0.695, 0.429, 19.139], [4.128, 2.208, 20.377], [9.595, 9.482, 18.93], [9.737, 3.428, 20.304], [2.618, 7.41, 24.209], [4.368, 1.014, 24.634], [0.794, 9.928, 21.014], [9.355, 1.523, 19.597], [9.618, 0.688, 22.822], [2.818, 4.694, 18.821], [6.012, 9.623, 18.782], [4.369, 6.264, 24.634], [4.47, 5.845, 18.896], [6.117, 8.66, 22.626], [9.617, 3.411, 22.628], [6.232, 7.118, 18.811], [6.228, 8.339, 20.48], [7.895, 0.302, 18.95], [6.12, 7.409, 24.209], [0.916, 7.467, 20.184], [8.052, 7.336, 20.563], [4.364, 3.455, 24.583], [7.865, 3.456, 24.584], [4.697, 4.981, 15.005], [6.118, 0.687, 22.822], [1.317, 2.261, 19.685], [7.871, 6.264, 24.634], [4.368, -0.426, 23.109], [0.61, 0.593, 17.154], [6.415, 1.62, 19.427], [2.618, 3.41, 22.624], [2.613, 3.626, 20.487], [6.023, 3.395, 20.379], [0.867, -0.426, 23.107], [4.419, 4.705, 20.968], [4.368, 4.824, 23.11], [4.368, 8.704, 24.582], [7.867, -0.425, 23.109], [6.118, 3.409, 22.626], [7.075, 7.403, 16.095], [2.565, 8.541, 20.546], [0.866, 8.705, 24.58], [6.225, 2.282, 15.652], [7.886, 4.12, 20.87], [2.618, 8.659, 22.625], [9.618, 2.16, 24.21], [5.704, 8.153, 17.133], [0.867, 4.825, 23.11], [0.867, 6.264, 24.634], [4.179, 7.365, 20.292], [3.575, 0.579, 15.705], [0.193, 7.405, 13.081], [2.593, 9.979, 19.129], [6.865, 0.433, 15.302], [3.742, 1.263, 17.525], [0.316, 7.407, 10.271], [-0.239, 7.965, 16.063], [8.76, 6.34, 14.162], [5.841, 4.433, 18.76], [7.968, 0.15, 16.917], [4.804, 0.96, 13.95], [6.927, 8.794, 12.155], [5.081, 3.3, 14.388], [1.282, 3.461, 17.081], [10.21, 0.014, 13.926], [8.76, 6.485, 17.969], [9.787, 4.227, 18.59], [2.979, 2.504, 14.914], [4.939, 9.256, 12.566], [3.012, 6.956, 14.516]]}, "run_times": ["melt and quench of 2 cells with the learned potential PET-MAD, 64 runs (164 atoms): 1,951 to 5,797 s each on 4 vCPUs (AMD EPYC, Intel Xeon).", "r²SCAN relaxation, 128 runs (164 atoms): 260 to 1,866 s each on 16 vCPUs (AMD EPYC, Intel Xeon).", "HSE06 single point, 4 runs (164 atoms): 632 to 1,075 s each on 16 vCPUs (AMD EPYC, Intel Xeon)."]}